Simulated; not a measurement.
{"material": "amorphous SiO₂/largely crystalline HfO₂ with an oxide layer of 75% Ti and 25% W", "family": "dipole layers between amorphous silica and largely crystalline hafnia", "design": {"dopant": "W", "codopant": "Ti", "share": 75}, "added_cations_1e14_per_cm2": {"Ti": 5.44, "W": 1.81}, "method": "Learned potentials made this structure. NEP89 quenched the two films, and PET-MAD relaxed them, and then, with every mass set to 25 u, melted the middle of the stack at 5000 K, held it at 3200 K for 4.5 ps, cooled it to 1400 K in 9 ps and then to 100 K, and relaxed it. r²SCAN at 500 eV (PAW, Γ point, dipole correction) then relaxed it for up to 12 steps, towards 0.12 eV/Å. Atoms tagged 0 stayed where the potentials put them, and those tagged 2 moved as one body. The undoped stacks' and crystalline oxides' values were calculated beforehand in the DFT code, with the same PAW files. A threshold shift is the vacuum step of a blank, which is the same stack with a layer of HfO₂, less this stack's.", "check_against_measurements": "This method missed its check: for six elements, differences between mean shifts were 0.32 V off, where 0.25 was allowed and predicting no change gives 0.44. That supports a large change's direction, and not its size. The other quantities are unchecked. Measured with Ti alone, in other stacks: about +0.25 V for 1 nm of its oxide (Maeng et al., Applied Physics Letters 96, 082905, 2010). No measured shift was compared for W.", "limits": "There is no silicon channel, gate metal or fixed charge, and the layer was put at the interface by hand. The potentials have no explicit long-range electrostatics. PET-MAD's energies favour large dipoles more than r²SCAN's do, so it probably exaggerates differences between layers. The slab's free faces can set its gap. The melt's height is fixed by an assumed volume for each oxide, which the added thickness mostly repeats.", "note": "This is one small glass. Its step scatters from glass to glass by 0.6 to 1.2 V, depending on the layer, so only the mean of many is a prediction. A state's shares are as the DFT code divides it among the atoms, and another division would give other shares.", "zero_of_the_shifts": "The blank only adds HfO₂ to HfO₂, which should shift nothing, yet its vacuum step lies 0.26 ± 0.05 V from that of the stack with no layer, for an unknown cause. So the zero of these shifts is unsure by about that much, and those from the blank were mostly more negative than the measured ones. This layer's mean shift is negative from the blank and positive from the stack with no layer, so the calculation doesn't show which way it moves a threshold.", "threshold_shift_of_all_cells_V": {"mean": -0.244, "standard_error": 0.078, "cells": 125, "mean_from_the_stack_with_no_layer": 0.011}, "r2SCAN": {"vacuum_step_hafnia_less_silica_eV": -1.255, "slab_gap_eV": 3.001, "highest_filled_state_shares": {"O": 0.95, "Si": 0.0, "Hf": 0.04, "Ti": 0.0, "W": 0.01}, "lowest_empty_state_shares": {"O": 0.23, "Si": 0.01, "Hf": 0.02, "Ti": 0.66, "W": 0.08}, "threshold_shift_V": -0.42, "largest_force_left_eV_per_angstrom": 0.082, "dopants": {"Ti": {"effective_coordination_number": 4.07, "oxygen_bond_angstrom": 1.841, "share_of_its_oxygens_on_Si": 0.41, "share_of_its_oxygens_on_Hf": 0.45}, "W": {"effective_coordination_number": 5.24, "oxygen_bond_angstrom": 1.891, "share_of_its_oxygens_on_Si": 0.0, "share_of_its_oxygens_on_Hf": 1.0}}, "Si_O_Si_bridges": 43, "oxygens_on_one_Si": 10, "O_O_bonds": 0}, "structure_from_the_learned_potentials": {"cell_angstrom": [10.5, 10.5, 30.0], "elements": "O O O Si O O O Si Si Si O O O O Si O O O O O O O O O O Si Si O O O Si Si O Si O O Si O O O Si Si Si O Si O O Si O O O O O O O O Si O Si O O Si Si O Si O Si Si O Si O O O Hf O O Hf O O Hf O O O Hf O O Hf Hf Hf O O Hf Hf O O O Hf Hf O O O O O O O Hf O Hf Hf Hf O O O O O O O Hf O O Hf O O Hf O Hf O O O Hf Hf O Hf O O O O O O O O Hf Hf O O Ti O O O O Ti O O Ti O O O Ti W O O O W O O Ti O O Ti O", "tags": "10011101101011011000001010011010111000100000101001110010001011000011011122122111111212222111221121222212211112121222111122112111111121211222212111111111111111111111111111", "positions_angstrom": [[8.937, 10.176, 12.133], [8.244, 7.063, 5.415], [1.873, 1.411, 7.234], [2.13, 4.447, 10.985], [1.822, 4.403, 12.553], [2.184, 5.972, 10.374], [1.326, 9.439, 7.503], [6.528, 4.993, 10.871], [10.188, 2.908, 9.787], [7.905, 9.722, 8.71], [8.501, 4.335, 14.514], [9.821, 8.393, 6.693], [6.558, 6.061, 13.933], [6.118, 8.023, 16.372], [4.308, 3.884, 6.623], [0.952, 0.38, 11.789], [5.94, 3.586, 10.243], [9.495, 9.501, 9.04], [7.973, 9.884, 5.5], [5.726, 4.216, 5.9], [7.394, 2.097, 5.767], [3.8, 10.243, 7.728], [2.606, 8.979, 12.567], [7.485, 3.846, 7.817], [7.278, 5.743, 9.62], [7.238, 3.66, 6.204], [0.405, 1.994, 6.984], [1.146, 3.406, 10.228], [7.638, 4.664, 12.018], [1.698, 5.361, 7.97], [5.143, 6.385, 13.169], [2.68, 9.256, 8.351], [3.582, 3.825, 10.796], [1.628, 9.446, 11.396], [9.501, 1.88, 10.813], [7.784, 0.582, 7.83], [1.443, 4.853, 6.44], [3.001, 4.612, 5.929], [7.9, 2.473, 19.775], [8.394, 4.509, 5.425], [8.338, 4.94, 8.675], [3.43, 1.327, 7.624], [1.965, 6.646, 8.909], [0.536, 7.417, 8.966], [7.393, 9.62, 11.673], [4.382, 4.26, 8.227], [9.337, 4.257, 9.708], [0.031, 8.687, 8.096], [7.431, 8.528, 7.672], [2.354, 9.567, 9.941], [4.748, 7.925, 13.441], [0.919, 7.062, 16.774], [0.649, 3.451, 6.347], [0.347, 5.81, 5.636], [7.108, 9.848, 10.092], [4.195, 2.248, 6.536], [9.213, 5.822, 5.951], [9.158, 5.789, 7.578], [7.958, 5.404, 13.43], [9.852, 1.128, 6.103], [3.005, 3.44, 14.888], [3.525, 8.917, 13.904], [8.248, 0.815, 6.276], [3.086, 7.684, 8.291], [8.273, 8.459, 6.257], [10.147, 2.132, 8.379], [2.488, 4.724, 14.008], [4.469, 3.332, 9.566], [3.798, 1.894, 9.096], [9.975, 0.967, 12.041], [3.921, 5.495, 13.761], [5.413, 5.954, 11.596], [9.258, 0.97, 22.309], [5.335, 9.806, 23.01], [1.008, 0.913, 15.289], [4.061, 2.664, 24.207], [5.534, 6.127, 22.697], [2.786, 8.368, 15.244], [2.375, 6.293, 21.129], [4.3, 0.798, 20.117], [7.193, 6.795, 21.707], [8.732, 1.806, 16.115], [9.446, 7.614, 18.425], [2.954, 7.689, 23.954], [4.787, 5.166, 19.647], [1.166, 4.34, 22.514], [5.428, 2.594, 22.667], [7.888, 0.927, 23.845], [0.497, 6.336, 22.497], [6.401, 3.286, 17.41], [3.66, 3.159, 17.419], [8.493, 0.441, 19.832], [2.714, 4.343, 23.817], [3.515, 9.644, 24.402], [9.102, 3.871, 22.034], [4.876, 9.472, 20.812], [0.096, 2.538, 22.774], [8.018, 8.408, 17.012], [6.134, 8.075, 23.499], [6.983, 5.914, 24.195], [3.92, 4.247, 22.172], [6.449, 4.312, 22.29], [2.779, 2.344, 19.971], [8.848, 9.448, 23.808], [1.26, 8.284, 23.044], [3.064, 4.474, 20.278], [0.255, 2.525, 20.586], [2.394, 8.76, 17.181], [9.396, 3.949, 19.967], [8.109, 7.548, 23.369], [5.013, 5.528, 16.742], [9.257, 2.597, 24.327], [0.845, 9.968, 17.694], [1.583, 2.673, 24.379], [1.685, 6.098, 24.258], [1.238, 0.681, 22.839], [9.606, 7.811, 21.889], [8.355, 7.257, 20.138], [7.721, 10.266, 18.075], [9.99, 4.828, 18.156], [10.346, 9.777, 22.246], [3.988, 7.717, 22.296], [8.885, 6.981, 15.87], [2.845, 1.648, 16.094], [6.272, 10.484, 24.585], [6.304, 3.793, 19.379], [7.962, 9.221, 20.601], [6.915, 2.111, 13.802], [3.919, 7.933, 18.414], [3.208, 8.18, 20.345], [1.201, 1.151, 19.343], [7.726, 5.12, 19.719], [8.02, 4.24, 23.692], [6.274, 10.314, 12.549], [6.551, 0.866, 22.28], [1.379, 1.951, 17.458], [10.402, 10.276, 20.329], [6.782, 2.679, 24.175], [9.413, 5.973, 23.705], [3.938, 0.868, 22.331], [4.139, 5.955, 24.216], [6.614, 1.214, 17.038], [2.814, 1.063, 23.978], [2.567, 10.137, 19.932], [5.07, 1.873, 15.662], [5.796, 0.6, 14.171], [9.777, 1.303, 18.397], [9.301, 6.36, 13.253], [4.025, 10.453, 14.182], [10.5, 8.382, 14.072], [8.499, 2.537, 14.407], [10.194, 5.921, 20.405], [5.287, 2.56, 20.608], [5.42, 7.059, 17.64], [6.742, 10.381, 15.478], [1.936, 5.226, 18.759], [1.516, 7.802, 19.178], [4.8, 3.772, 16.319], [0.513, 6.334, 18.425], [3.315, 10.462, 16.969], [6.924, 7.412, 18.63], [0.401, 8.362, 11.364], [10.314, 0.68, 16.635], [9.82, 1.851, 13.366], [1.29, 5.556, 14.702], [9.576, 8.12, 12.538], [7.76, 8.082, 11.993], [9.395, 9.736, 16.11], [10.434, 6.815, 14.989], [5.387, 0.906, 18.504]]}, "structure_after_r2SCAN": {"cell_angstrom": [10.5, 10.5, 30.0], "elements": "O O O Si O O O Si Si Si O O O O Si O O O O O O O O O O Si Si O O O Si Si O Si O O Si O O O Si Si Si O Si O O Si O O O O O O O O Si O Si O O Si Si O Si O Si Si O Si O O O Hf O O Hf O O Hf O O O Hf O O Hf Hf Hf O O Hf Hf O O O Hf Hf O O O O O O O Hf O Hf Hf Hf O O O O O O O Hf O O Hf O O Hf O Hf O O O Hf Hf O Hf O O O O O O O O Hf Hf O O Ti O O O O Ti O O Ti O O O Ti W O O O W O O Ti O O Ti O", "tags": "10011101101011011000001010011010111000100000101001110010001011000011011122122111111212222111221121222212211112121222111122112111111121211222212111111111111111111111111111", "positions_angstrom": [[8.957, 10.175, 12.121], [8.244, 7.063, 5.415], [1.873, 1.411, 7.234], [2.138, 4.44, 10.989], [1.874, 4.37, 12.564], [2.177, 5.964, 10.374], [1.326, 9.439, 7.503], [6.531, 5.006, 10.859], [10.189, 2.908, 9.787], [7.905, 9.722, 8.71], [8.54, 4.371, 14.498], [9.821, 8.393, 6.693], [6.591, 6.088, 13.902], [6.181, 8.014, 16.308], [4.308, 3.884, 6.623], [0.966, 0.393, 11.781], [5.949, 3.592, 10.238], [9.495, 9.501, 9.04], [7.973, 9.884, 5.5], [5.726, 4.216, 5.9], [7.394, 2.097, 5.767], [3.8, 10.243, 7.728], [2.638, 8.997, 12.549], [7.485, 3.846, 7.817], [7.283, 5.756, 9.611], [7.238, 3.66, 6.204], [0.405, 1.994, 6.984], [1.144, 3.398, 10.248], [7.644, 4.663, 12.0], [1.698, 5.361, 7.97], [5.181, 6.437, 13.141], [2.68, 9.256, 8.351], [3.592, 3.828, 10.786], [1.647, 9.462, 11.392], [9.498, 1.877, 10.805], [7.784, 0.582, 7.83], [1.443, 4.853, 6.44], [3.001, 4.612, 5.929], [7.907, 2.427, 19.691], [8.394, 4.509, 5.425], [8.338, 4.94, 8.675], [3.43, 1.327, 7.624], [1.965, 6.646, 8.909], [0.536, 7.417, 8.966], [7.409, 9.632, 11.683], [4.382, 4.26, 8.227], [9.341, 4.259, 9.703], [0.031, 8.687, 8.096], [7.431, 8.528, 7.672], [2.369, 9.586, 9.936], [4.808, 7.986, 13.409], [0.954, 7.047, 16.736], [0.649, 3.451, 6.347], [0.347, 5.81, 5.636], [7.117, 9.837, 10.097], [4.195, 2.248, 6.536], [9.213, 5.822, 5.951], [9.158, 5.789, 7.578], [7.984, 5.418, 13.4], [9.852, 1.128, 6.103], [3.114, 3.484, 14.889], [3.56, 8.941, 13.886], [8.248, 0.815, 6.276], [3.086, 7.684, 8.291], [8.273, 8.459, 6.257], [10.147, 2.132, 8.379], [2.553, 4.745, 13.998], [4.477, 3.33, 9.564], [3.798, 1.894, 9.096], [9.983, 0.971, 12.034], [3.932, 5.582, 13.722], [5.436, 5.988, 11.573], [9.276, 0.928, 22.253], [5.352, 9.765, 22.954], [1.046, 0.891, 15.244], [4.078, 2.622, 24.152], [5.551, 6.086, 22.641], [2.841, 8.358, 15.221], [2.382, 6.248, 21.088], [4.327, 0.762, 20.062], [7.21, 6.752, 21.65], [8.768, 1.803, 16.089], [9.472, 7.586, 18.389], [2.971, 7.648, 23.898], [4.805, 5.136, 19.627], [1.184, 4.298, 22.459], [5.445, 2.552, 22.611], [7.905, 0.886, 23.79], [0.514, 6.295, 22.441], [6.428, 3.278, 17.356], [3.684, 3.134, 17.419], [8.53, 0.401, 19.789], [2.731, 4.301, 23.761], [3.532, 9.603, 24.347], [9.115, 3.826, 21.973], [4.894, 9.431, 20.752], [0.113, 2.496, 22.718], [8.062, 8.386, 16.982], [6.151, 8.034, 23.443], [7.0, 5.873, 24.139], [3.938, 4.206, 22.116], [6.466, 4.271, 22.234], [2.798, 2.295, 19.94], [8.865, 9.407, 23.752], [1.277, 8.243, 22.989], [3.081, 4.436, 20.23], [0.264, 2.485, 20.528], [2.419, 8.733, 17.156], [9.408, 3.898, 19.907], [8.126, 7.507, 23.313], [5.026, 5.518, 16.706], [9.274, 2.555, 24.271], [0.847, 9.92, 17.631], [1.6, 2.631, 24.324], [1.702, 6.057, 24.202], [1.255, 0.64, 22.783], [9.626, 7.771, 21.831], [8.378, 7.206, 20.088], [7.759, 10.228, 18.025], [10.01, 4.801, 18.08], [10.363, 9.736, 22.19], [4.005, 7.676, 22.24], [8.924, 6.95, 15.831], [2.888, 1.612, 16.055], [6.289, 10.442, 24.529], [6.314, 3.756, 19.326], [8.0, 9.189, 20.559], [6.924, 2.168, 13.839], [3.958, 7.92, 18.355], [3.236, 8.141, 20.292], [1.237, 1.112, 19.289], [7.745, 5.069, 19.654], [8.038, 4.199, 23.637], [6.3, 10.366, 12.541], [6.568, 0.824, 22.225], [1.411, 1.917, 17.412], [10.44, 10.241, 20.281], [6.799, 2.638, 24.12], [9.43, 5.932, 23.649], [3.955, 0.826, 22.276], [4.156, 5.914, 24.16], [6.673, 1.215, 17.01], [2.831, 1.022, 23.922], [2.603, 10.089, 19.844], [5.086, 1.864, 15.66], [5.806, 0.64, 14.163], [9.811, 1.273, 18.343], [9.337, 6.351, 13.192], [4.016, 10.488, 14.185], [10.54, 8.37, 14.041], [8.526, 2.567, 14.409], [10.204, 5.871, 20.343], [5.301, 2.524, 20.558], [5.456, 7.059, 17.573], [6.743, 10.387, 15.442], [1.96, 5.192, 18.706], [1.549, 7.756, 19.133], [4.796, 3.762, 16.299], [0.533, 6.293, 18.379], [3.322, 10.449, 16.971], [6.949, 7.372, 18.578], [0.43, 8.368, 11.345], [10.346, 0.648, 16.587], [9.828, 1.853, 13.359], [1.335, 5.547, 14.692], [9.601, 8.121, 12.516], [7.759, 8.097, 12.03], [9.4, 9.731, 16.026], [10.474, 6.804, 14.962], [5.441, 0.892, 18.465]]}, "run_times": ["melt and quench of 2 cells with the learned potential PET-MAD, 64 runs (170 atoms): 3,708 to 6,446 s each on 4 vCPUs (AMD EPYC).", "r²SCAN relaxation, 128 runs (170 atoms): 111 to 1,023 s each on 16 vCPUs (AMD EPYC, Intel Xeon).", "HSE06 single point, 4 runs (170 atoms): 633 to 946 s each on 16 vCPUs (AMD EPYC, Intel Xeon)."]}